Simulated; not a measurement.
{"formula": "ZnV2O6", "space_group": "P-1", "property": "Seebeck coefficient against doping and temperature", "of": {"carriers": "holes"}, "method": {"name": "Boltzmann equation at a constant relaxation time, on r²SCAN's bands with spin–orbit coupling", "program": "The DFT code and BoltzTraP2 26.3.1", "known_error": "In our only tests with gaps over 1 eV in r²SCAN, on three oxides and TiCoSb, whose gaps reach 2.2 eV, it fell short of all 14 measured coefficients, typically by a third. Our checks add no k-points between the lines that a note describes, so a value can occasionally be off by several times what they show, above all where many bands cross near an edge, as in a supercell."}, "notes": ["Each mass is that of one parabolic band with as many holes and the same conductivity or Seebeck coefficient.", "The values without an axis are for grains of all orientations side by side. In so low a symmetry the axes are the conductivity's principal ones, which are found anew at each doping and temperature.", "While one sign of carrier conducts, the coefficient depends on how the relaxation time changes with energy, and not on its length. The second set of values has scattering in proportion to the density of states, which in doped crystals missed measurements by more, nearly always falling short, and sometimes had the wrong sign.", "Doping only moves the Fermi level in the static crystal's bands, which is crude at 10²¹ per cm³. Phonon drag and polarons are left out, and whether the crystal can be so doped or so heated isn't calculated.", "The remaining notes are on the crystal's structure and ground state.", "In our tests on thirteen oxides of pentavalent V, the gap in r²SCAN was from 13% narrower than the measured one to 30% wider, and more often wider."], "caution": "Some of these results are doubtful; see the notes after them.", "structure": {"cell": {"a": 4.829, "b": 7.187, "c": 8.883, "alpha": 102.28, "beta": 90.15, "gamma": 93.1}, "sites": [["Zn", "1a", 0, 0, 0], ["Zn", "2i", 0.0208, 0.023, 0.6688], ["V", "2i", 0.1233, 0.5836, 0.7632], ["V", "2i", 0.4552, 0.7126, 0.1064], ["V", "2i", 0.4575, 0.7132, 0.471], ["O", "2i", 0.1074, 0.8222, 0.8003], ["O", "2i", 0.1687, 0.8431, 0.1407], ["O", "2i", 0.1714, 0.8452, 0.4821], ["O", "2i", 0.1936, 0.521, 0.2534], ["O", "2i", 0.3018, 0.5286, 0.9228], ["O", "2i", 0.301, 0.5264, 0.5856], ["O", "2i", 0.3459, 0.1666, 0.3936], ["O", "2i", 0.3493, 0.1651, 0.9878], ["O", "2i", 0.3722, 0.2205, 0.7013]], "relaxed_in": "r²SCAN", "starting_structure": "a calculated one from the Open Quantum Materials Database"}, "values": {"net_doping_per_cm3": [1e+18, 1e+19, 1e+20, 1e+21], "seebeck_coefficient_microvolt_per_K": {"300 K": [706, 508, 314, 139], "600 K": [785, 587, 389, 194], "900 K": [816, 617, 419, 220]}, "seebeck_coefficient_with_scattering_by_density_of_states_microvolt_per_K": {"300 K": [621, 424, 234, 88], "600 K": [735, 537, 341, 159], "900 K": [785, 587, 389, 196]}, "seebeck_coefficient_by_axis_microvolt_per_K": {"best conducting": {"300 K": [695, 497, 304, 136], "600 K": [786, 588, 390, 198], "900 K": [818, 620, 422, 223]}, "second": {"300 K": [720, 522, 327, 139], "600 K": [781, 583, 384, 185], "900 K": [808, 610, 411, 212]}, "third": {"300 K": [709, 511, 316, 142], "600 K": [790, 592, 394, 199], "900 K": [821, 622, 424, 225]}}, "conductivity_over_relaxation_time_1e18_per_ohm_m_s": {"300 K": [0.0068, 0.068, 0.67, 5.9], "600 K": [0.0051, 0.051, 0.51, 4.7], "900 K": [0.004, 0.04, 0.4, 3.7]}, "conductivity_over_relaxation_time_by_axis_1e18_per_ohm_m_s": {"best conducting": {"300 K": [0.0092, 0.092, 0.9, 7.6], "600 K": [0.0066, 0.066, 0.65, 6.1], "900 K": [0.0052, 0.052, 0.52, 4.9]}, "second": {"300 K": [0.0064, 0.064, 0.63, 6.0], "600 K": [0.005, 0.05, 0.49, 4.5], "900 K": [0.0038, 0.038, 0.37, 3.4]}, "third": {"300 K": [0.0049, 0.049, 0.48, 4.3], "600 K": [0.0038, 0.038, 0.37, 3.5], "900 K": [0.003, 0.03, 0.3, 2.8]}}, "fermi_level_below_the_valence_band_top_eV": {"300 K": [-0.14, -0.08, -0.02, 0.06], "600 K": [-0.35, -0.23, -0.11, 0.02], "900 K": [-0.58, -0.41, -0.23, -0.04]}, "conductivity_mass_in_electron_masses": {"300 K": [4.1, 4.1, 4.2, 4.8], "600 K": [5.5, 5.5, 5.6, 6.0], "900 K": [7.1, 7.1, 7.1, 7.6]}, "seebeck_mass_in_electron_masses": {"300 K": [5.2, 5.2, 5.3, 5.5], "600 K": [4.8, 4.8, 4.8, 4.6], "900 K": [4.0, 4.0, 4.0, 3.8]}, "highest_power_factor_over_relaxation_time_1e10_W_per_m_K2_s": {"300 K": 12, "600 K": 18, "900 K": 18}, "doping_at_that_power_factor_per_cm3": {"300 K": 8e+20, "600 K": 1e+21, "900 K": 1e+21}, "seebeck_coefficient_at_that_power_factor_microvolt_per_K": {"300 K": 157, "600 K": 194, "900 K": 220}, "gap_of_these_bands_eV": 2.46}, "ground_state": {"method": "r²SCAN", "program": "dft", "energy_above_hull_meV_per_atom": 10, "magnetic_order": "none"}, "notes_on_the_results": {"notes": ["The bands have a gap of 2.46 eV, against a gap of 2.46 eV without spin–orbit coupling.", "Within 0.3 eV of their top, the valence bands have maxima at the zone-boundary point k = (0, 0.5, 0) (one valley) and at the zone-boundary point k = (0, 0.5, 0) (one valley, 0.04 eV lower). Here k is in the reciprocal axes of the conventional cell. Valleys with a barrier of under 15 meV between them count as one. Where two bands cross, the interpolation can make the crossing look like a valley.", "The sums count the calculated bands' states within 1.2 eV of the band edges, with BoltzTraP2's limit on the Fermi function's argument (fd._FD_XMAX) set to 60. For the second set, our script finds the mean squared velocity at each energy in bins of 0.005 meV, on up to eight randomly shifted k-meshes.", "BoltzTraP2 interpolated the bands from 884 k-points that symmetry leaves distinct, and misses further points near the edges by about 1 meV. The crystal's lattice planes lie up to 8.7 Å apart, so each k-point near a band edge was put on a line of 16 across the zone, at right angles to those planes. As a check, the sums were repeated with lines of half as many, and with a Fourier series that is smoother from one line to the next, each time with other random shifts. That changes the given tables of Seebeck coefficients and conductivities by 2% or less, with a coefficient's size taken as at least 86 μV/K and at most 500.", "The highest power factor is sought among the dopings of 10¹⁷ to 10²¹ per cm³ that give the coefficient the carriers' own sign, and leave the Fermi level within 0.5 eV of the gap. At 600 and 900 K it is still rising at one of those limits."]}, "run_times": {"this_property": ["r²SCAN+SOC single point with band energies, 3 runs (27 atoms, 36 k-points): from 41 s (bands at 82 k-points) to 95 s (bands at 110 k-points) on 16 vCPUs, summing to 3.5 min.", "r²SCAN+SOC single point with band energies, 4 runs (27 atoms, 36 k-points): from 64 s to 4.7 min (both of those: bands at 157 k-points) on 16 vCPUs (Intel Xeon), summing to 12 min.", "BoltzTraP2, band interpolation and Boltzmann transport, 3 runs (27 atoms, 26 bands): from 19 s (444 irreducible k-points) to 34 s (884 irreducible k-points) on 4 vCPUs (AMD EPYC), summing to 84 s.", "BoltzTraP2, band interpolation and search for valleys (27 atoms, 26 bands, 261 irreducible k-points): 2 s on 4 vCPUs (AMD EPYC).", "Together these used 4.3 vCPU-hours."]}}